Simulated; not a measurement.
{"formula": "CoAs2", "space_group": "P2_1/c", "property": "doping limits", "method": {"name": "r²SCAN supercells of the charged native defects, at one k-point, corrected for their size, and set against HSE06's band edges", "program": "VASP 6.6.1, with our DFT code for the band edges and the permittivity, and pydefect 0.10.1 for the correction", "known_error": "Where two crystals' limits differed by 0.75 eV or more, the one with the lower value had reached the higher measured carrier density in 26 of 26 p-type pairs, mostly against three oxides, and 36 of 47 n-type ones, and in wide gaps the limits can be too hopeful by 0.7 eV or more."}, "notes": ["A limit is the Fermi level at which the first of these native defects costs nothing, and says nothing of whether a dopant dissolves or is shallow."], "caution": "The crystal's structure or ground state is in some doubt; see the notes after the results.", "values": {"host_band_gap_eV": 0.28, "p_type_limit_above_valence_band_eV": -0.55, "n_type_limit_below_conduction_band_eV": -0.9, "growth_for_these_limits": "the best for each doping"}, "structure": {"cell": {"a": 5.886, "b": 5.847, "c": 5.937, "beta": 115.78}, "sites": [["Co", "4e", 0.2286, 0.0012, 0.2157], ["As", "4e", 0.1571, 0.1344, 0.8259], ["As", "4e", 0.3459, 0.6324, 0.1335]], "relaxed_in": "r²SCAN", "starting_structure": "a measured one from the Crystallography Open Database"}, "ground_state": {"method": "r²SCAN", "program": "our DFT code", "energy_above_hull_meV_per_atom": 0, "magnetic_order": "none"}, "notes_on_the_results": {"notes": ["The limits are from vacancies of Co and As; the vacancy of a whole As₂ group; interstitial Co and As; the antisites Co on As and As on Co. Net charges are in brackets, with any spin. The elements' usual charges are no guide here, so each is taken with its electrons paired at growing charges of both signs, up to one that is too great for it, and beyond 4 only as far as its ions' full charges lead. Unpaired electrons are tried where one of those states has a level for them. A listed state needn't be the defect's stable one anywhere in the gap, and at a high charge may include carriers that the host traps beside it. High spins are tried on an added Co atom, but seldom on those around a defect. A defect that rebuilds its bonds in a way that wasn't calculated may cost less, which would make a limit too hopeful. No group was calculated as an interstitial. The supercell has 72 atoms, and its images lie 10.7 Å apart. There, at one mean-value k-point, away from Γ, VASP relaxed 122 defect structures with PBEsol, and then, with r²SCAN, each defect's best at each charge that it held. A relaxation stops, often at its first step in the second functional, once it is predicted to gain under 4 meV more in the first or 8 meV in the second, and that gain is counted. One that runs out of steps may have up to 50 meV left. The size correction (after Kumagai and Oba) uses a static permittivity of 32 to 39 by axis, from our DFT code's perturbation theory with r²SCAN. That functional gives this crystal a direct gap of only 0.30 eV, so the permittivity is a rough one, from a coarse k-mesh that avoids the points of high symmetry.", "Aligned by the mean electrostatic potential, HSE06's valence-band top lies 0.24 eV below r²SCAN's, and its conduction-band bottom 0.18 eV below r²SCAN's, whose gap is 0.22 eV with the supercell's settings. HSE06 may make the gap of a non-magnetic compound of Co far too wide, as it does that of pyrite, FeS₂, by over 1 eV, and the limits then too deep. The chemical potentials are bounded by the crystal's competing phases, calculated in our DFT code with r²SCAN at 0 K. Any lower form of its own formula is ignored.", "p-type limit: −0.55 eV, counted from the valence-band top into the gap, and so inside the band. Only with the Fermi level there would interstitial Co (2+, spin 1/2) cost nothing. This is in the growth that favours p-type doping most, with chemical potentials, counted from the elements at 0 K, of −0.22 eV for Co and −0.31 eV for As, in equilibrium with solid CoAs₃ from the Materials Project.", "In that growth, with the Fermi level at the valence-band top, the formation energies, in the order in which the donors would pin it, are 1.09 eV for interstitial Co (2+, spin 1/2), 1.96 eV for interstitial Co (3+), 3.55 eV for As on Co (4+), 4.59 eV for interstitial As (4+, spin 1/2), 1.32 eV for interstitial Co (+), 4.36 eV for interstitial As (3+), 2.91 eV for As on Co (2+), 2.21 eV for the As vacancy (+), 4.57 eV for interstitial As (2+, spin 1/2), 2.40 eV for As on Co (+, spin 1/2), 2.72 eV for the Co vacancy (+) and 4.84 eV for interstitial As (+). Where a defect costs more at a greater charge, by these energies it never takes that charge with the Fermi level in the gap. Interstitial Co (2+, spin 1/2) has 6 As at 2.24 to 2.60 Å and 2 Co at 2.46 Å.", "n-type limit: −0.90 eV, counted from the conduction-band bottom into the gap, and so inside the band. Only with the Fermi level there would the As vacancy (3−) cost nothing. This is in the same growth.", "In that growth, with the Fermi level at the conduction-band bottom, the formation energies, in the order in which the acceptors would pin it, are 2.71 eV for the As vacancy (3−), 3.29 eV for the Co vacancy (3−), 2.54 eV for the As vacancy (2−, spin 1/2), 3.11 eV for the Co vacancy (2−, spin 1/2), 3.40 eV for Co on As (2−), 3.48 eV for the As₂ vacancy (2−), 2.13 eV for interstitial Co (−), 2.37 eV for the As vacancy (−), 2.72 eV for Co on As (−, spin 1/2), 3.03 eV for the Co vacancy (−, spin 1), 3.50 eV for the As₂ vacancy (−, spin 1/2) and 5.65 eV for interstitial As (−). Where a defect costs more at a greater charge, by these energies it never takes that charge with the Fermi level in the gap. Around the As vacancy (3−), its 3 nearest Co (at first 2.39 Å away) move about 0.1 Å outwards, and its nearest As (at first 2.47 Å away) moves about 0.25 Å inwards.", "The Co vacancy (3+), the Co vacancy (2+), the As vacancy (3+), the As vacancy (2+), the As₂ vacancy (2+), the As₂ vacancy (+), Co on As (2+), Co on As (+) and As on Co (3+) are left out, since each doesn't hold that charge here, and takes electrons from the valence band or from distant atoms. The As₂ vacancy (4−), the As₂ vacancy (3−), interstitial Co (3−), interstitial Co (2−), interstitial As (3−), interstitial As (2−), Co on As (4−), Co on As (3−), As on Co (2−) and As on Co (−) are left out, since each doesn't hold that charge here, and gives electrons to the conduction band or to distant atoms. Whether a defect holds a charge was tested only in PBEsol or r²SCAN, so a state that is left out might be held with the Fermi level between r²SCAN's band edge and HSE06's. The p-type limit lies beyond r²SCAN's own band edge, so such a state could pin the Fermi level sooner. A hole or an electron in a wide orbital that is made of a band's own states is taken to move with that band's edge from r²SCAN to HSE06. The formation energies above include that change, which is 0.48 eV for interstitial Co (3+), 0.24 eV for interstitial As (4+, spin 1/2), 0.48 eV for As on Co (2+), 0.96 eV for As on Co (4+), −0.18 eV for the Co vacancy (−, spin 1), −0.71 eV for the Co vacancy (3−), −0.36 eV for the Co vacancy (2−, spin 1/2), −0.71 eV for the As vacancy (3−), −0.18 eV for the As vacancy (2−, spin 1/2), −0.36 eV for the As₂ vacancy (2−), −0.36 eV for interstitial Co (−) and −0.36 eV for interstitial As (−). Far inside a band, a charge state that wasn't calculated can form first. So may one that the defect doesn't hold at the band's edge. Such a limit can therefore be too hopeful, by up to about 1 eV.", "The remaining notes are on the crystal's structure and ground state.", "In r²SCAN, a gap as narrow as this crystal's is often half the real one, or less."]}, "run_times": {"this_property": ["Our DFT code, r²SCAN single point (12 atoms, 48 k-points): 10 s on 4 vCPUs (AMD EPYC).", "Our DFT code, HSE06 single point with band energies, 2 runs (12 atoms, 96 k-points): 3.5 min (bands at 5 k-points) and 4.3 min (bands at 7 k-points) on 16 vCPUs (AMD EPYC).", "Our DFT code, r²SCAN single point with band energies (12 atoms, 5×5×5 k-mesh, bands at 4 k-points): 11 s on 4 vCPUs (AMD EPYC).", "Our DFT code, r²SCAN DFPT permittivity and Born charges with their ground state (12 atoms, 48 k-points): 5.2 min on 16 vCPUs (AMD EPYC).", "Our DFT code, r²SCAN DFPT Γ-point phonons with their ground state (12 atoms, 48 k-points): 21 min on 16 vCPUs (AMD EPYC).", "pydefect, finite-size charge corrections, 151 runs: 2 to 3 s each on 4 vCPUs, summing to 5.3 min.", "Its runs, timed or not, include those on the perfect crystal, and any on an element, but not those behind its hull of competing phases."]}}